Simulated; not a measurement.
{"formula": "Ca3ZnO4", "space_group": "Pmn2_1", "property": "refractive index and optical absorption", "method": {"name": "r²SCAN by independent particles, moved to HSE06's gap, without excitons, local fields, phonons or spin–orbit coupling", "program": "dft", "known_error": "In our tests on 54 crystals with direct gaps over 1.2 eV, it missed the refractive index measured below the gap by 3% on average, while Abbe numbers were about a quarter too high, and absorption near the edge was often only half the measured."}, "notes": ["The onsets share the error of HSE06's gap. In our tests on 31 oxides and halides of Zn, Cd, Ga, In, Ge, Sn or Sb, HSE06's gap was nearly always narrower than the measured one, by 0.55 eV on average.", "The remaining notes are on the crystal's structure and ground state.", "The gap in r²SCAN is typically 20 to 30% too narrow, by our tests."], "caution": "The crystal's structure or ground state is in some doubt; see the notes after the results.", "structure": {"cell": {"a": 7.629, "b": 6.614, "c": 4.788}, "sites": [["Ca", "2a", 0, 0.145, 0], ["Ca", "4b", 0.2483, 0.3285, 0.5002], ["Zn", "2a", 0, 0.8238, 0.4704], ["O", "2a", 0, 0.1318, 0.5076], ["O", "2a", 0, 0.819, 0.0384], ["O", "4b", 0.2354, 0.6782, 0.5083]], "relaxed_in": "r²SCAN", "starting_structure": "a calculated one from the Alexandria database"}, "values": {"refractive_index_at_long_wavelengths": 1.79, "electronic_permittivity": 3.22, "refractive_index_at_589_nm": 1.83, "refractive_index_at_589_nm_by_polarisation": {"along a": 1.84, "along b": 1.83, "along c": 1.81}, "birefringence_at_long_wavelengths": 0.023, "birefringence_at_589_nm": 0.024, "abbe_number": 33, "onset_of_direct_absorption_at_1_per_μm_eV": 4.25, "onset_above_band_gap_eV": 0.28, "onset_of_direct_absorption_at_10_per_μm_eV": 5.25, "direct_absorption_at_589_nm_per_μm": 0, "efficiency_of_an_ideal_solar_cell_0.5_μm_thick_by_direct_absorption_percent": 0.0}, "ground_state": {"method": "r²SCAN", "program": "dft", "energy_above_hull_meV_per_atom": 122, "magnetic_order": "none"}, "notes_on_the_results": {"notes": ["Every transition is moved up by 1.01 eV, which makes the least direct gap 4.18 eV, as in HSE06. The band gap in HSE06 is 3.98 eV, and without phonons nothing is absorbed between the two.", "The transition across r²SCAN's least direct gap, at Γ, is allowed: its Kane energy 2|p|²/m is 1.29 eV, as a mean over polarisations (0.00 along a, 0.00 along b and 3.9 along c).", "Some polarisation reaches 1 per μm at 4.19 eV, and at 4.84 eV all of them do, a spread of 0.66 eV. By axis, it is first reached at 4.84 eV along a, 4.75 eV along b and 4.19 eV along c.", "Up to 11 eV, the mean ε₂, smoothed, has a peak of 3.4 at 7.2 eV.", "The remaining notes are on the crystal's structure and ground state.", "Another structure of this formula, one built by analogy with a form of Ca₃CdO₄, in space group Cmmm, lies 36 meV per atom below the crystal."]}, "run_times": {"this_property": ["HSE06 single point with band energies (16 atoms, 54 k-points, bands at 6 k-points): 37 s on 16 vCPUs (AMD EPYC).", "r²SCAN single point with independent-particle optics, 2 runs (16 atoms, 72 k-points): 29 s (1 k-point for the optics, 57 empty bands) and 4.3 min (81 empty bands) on 4 vCPUs (AMD EPYC).", "Together these used 29 vCPU-minutes."]}}